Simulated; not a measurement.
{"formula": "ZrMo2O8", "space_group": "Pmn2_1", "property": "effective masses", "method": {"name": "r²SCAN without spin–orbit coupling or phonons, as the bare bands' conductivity masses, averaged over each edge's carriers at 300 K", "program": "The DFT code and BoltzTraP2 26.3.1"}, "notes": ["A carrier's mass is the harmonic mean over directions.", "The distance to the next band is the least at one k-point, among the states within 0.1 eV of the edge.", "Coordinates of k are in the reciprocal axes of the conventional cell.", "The remaining notes are on the crystal's structure and ground state.", "A real form can lie above another if it is made at high pressure or temperature. DFT can also misrank two forms, as r²SCAN puts rutile above anatase, and hcp Co above bcc.", "In a wide-gap oxide of Ti, V, Nb, Ta, Mo or W, the gap in r²SCAN is typically 0 to 15% below the measured edge of absorption, by our tests."], "caution": "Some of these results are doubtful; see the notes after them.", "values": {"electron_mass_mₑ": 0.98, "electron_masses_by_direction_mₑ": {"along a": 0.7, "along c": 1.0, "along b": 1.6}, "electron_density_of_states_mass_mₑ": 0.99, "effective_density_of_conduction_states_at_300_K_per_cm3": 2.5e+19, "conduction_bottom_at": "zone-boundary point k = (0, 0.5, 0)", "distance_to_the_next_conduction_band_eV": 0.24, "hole_mass_mₑ": 3.8, "hole_masses_by_direction_mₑ": {"along c": 2.3, "along b": 5.0, "along a": 6.8}, "hole_density_of_states_mass_mₑ": 5.8, "effective_density_of_valence_states_at_300_K_per_cm3": 3.5e+20, "valence_top_at": "zone-boundary point k = (0.5, 0, 0.5)", "distance_to_the_next_valence_band_eV": 0.0}, "structure": {"cell": {"a": 5.908, "b": 7.34, "c": 9.195}, "sites": [["Zr", "2a", 0, 0.2389, 0], ["Mo", "2a", 0, 0.0781, 0.4012], ["Mo", "2a", 0, 0.5459, 0.6759], ["O", "2a", 0, 0.127, 0.2119], ["O", "2a", 0, 0.2757, 0.4992], ["O", "2a", 0, 0.3495, 0.7952], ["O", "2a", 0, 0.724, 0.7926], ["O", "4b", 0.2433, 0.9454, 0.447], ["O", "4b", 0.2455, 0.4197, 0.0725]], "relaxed_in": "r²SCAN", "starting_structure": "a calculated one from the Materials Project"}, "ground_state": {"method": "r²SCAN", "program": "dft", "energy_above_hull_meV_per_atom": 8, "magnetic_order": "none"}, "notes_on_the_results": {"notes": ["Two bands meet at the valence top.", "The remaining notes are on the crystal's structure and ground state.", "The crystal lies 8 meV per atom above another structure of this formula, a measured one (COD 1540280) in space group C2/c."], "on_the_method": {"known_error": "We have no test on bands as narrow as its holes', whose masses depend strongly on the functional, and whose real carriers often hop as small polarons, while in our tests the electrons' masses of 12 semiconductors were 8% off HSE06's."}}, "run_times": {"this_property": ["r²SCAN single point with band energies, 5 runs (22 atoms, 24 k-points): from 11 s (bands at 30 k-points) to 2.1 min (bands at 320 k-points) on 16 vCPUs, summing to 4.5 min.", "BoltzTraP2, band interpolation and Boltzmann transport (22 atoms, 11 bands, 355 irreducible k-points): 5 s on 4 vCPUs (AMD EPYC).", "Together these used 73 vCPU-minutes."]}}